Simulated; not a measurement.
{"formula": "Cu2AsO4", "space_group": "I4_1/amd", "property": "magnetocrystalline anisotropy and orbital moments", "method": {"name": "r²SCAN with spin–orbit coupling, by second variation with a local stand-in for r²SCAN's exchange–correlation kernel in the spins' response", "program": "dft", "known_error": "On 20 ferromagnetic metals in our tests, given their measured structures and orders, it had the measured easy direction for 15 and the anisotropy constant within a factor of two for 10, but another order can reverse its sign."}, "notes": ["These values belong to the calculated collinear order, which may well not be the real one, and another order would have others.", "The finest k-mesh has 1,960 points, with 94 empty bands and a smearing of 0.1 eV.", "The remaining notes are on the crystal's structure and ground state.", "r²SCAN+U can choose the wrong magnetic order, or give one to a crystal that really has none."], "caution": "The crystal's structure or ground state is in some doubt; see the notes after the results.", "values": {"anisotropy_constant_MJ_per_m3": null}, "structure": {"origin_choice": 2, "cell": {"a": 5.662, "c": 9.699}, "sites": [["Cu", "8c", 0, 0, 0], ["As", "4b", 0, 0.25, 0.375], ["O", "16h", 0, -0.0023, 0.7257]], "relaxed_in": "r²SCAN+U (U = 3 eV on Cu)", "starting_structure": "a calculated one from the Open Quantum Materials Database"}, "ground_state": {"method": "r²SCAN+U", "program": "dft", "energy_above_hull_meV_per_atom": 59, "magnetic_order": "ferromagnetic", "kind_of_order_is_decided_in_this_method": false}, "notes_on_the_results": {"notes": ["None of the figures below is given as a value, since it is an oxide or a halide that comes out as a metal, which is often false and then spoils the anisotropy.", "Spin–orbit coupling is added to the collinear state by second variation. In r²SCAN the spin moments within atomic spheres are Cu 0.39, O 0.06 μB. This calculation leaves out the U, so its moments and gap differ from the ground state's. The net spin moment gives μ₀M = 0.15 T.", "The spins come out lying in the plane at right angles to c. Along c they cost 0.291 meV per magnetic atom more, so K = −1.20 MJ/m³, to within about 0.01 from the k-points and their smearing.", "Orbital moments within atomic spheres, in second variation, with the spins along c and then along a, and positive where parallel to the atom's spin: Cu 0.062 and 0.023 μB.", "The remaining notes are on the crystal's structure and ground state.", "Another structure of this formula, one built by analogy with a form of Cu₂PO₄, in space group P-1, lies 31 meV per atom below the crystal.", "The magnetic order is undecided, since the lowest states are too close to rank with confidence.", "The crystal comes out as a metal with its U, which suits insulators: a U favours moments, and an order of charges or orbitals that would open a gap can be missed."]}, "run_times": {"this_property": ["r²SCAN single point with force-theorem magnetic anisotropy, 2 runs (14 atoms, 245 k-points, spin-polarised): 21 s and 1.7 min (1,960-point k-mesh for the non-self-consistent bands) on 16 vCPUs.", "pymatgen, Ewald sums of magnetic dipoles: 1 s on 4 vCPUs (AMD EPYC).", "Together these used 32 vCPU-minutes."]}}